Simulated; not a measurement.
{"formula": "SrBSe3", "space_group": "P2_1/c", "property": "spin–orbit splittings at the band edges", "method": {"name": "r²SCAN with spin–orbit coupling", "program": "dft", "known_error": "In our tests on 11 semiconductors with no atom heavier than tellurium, r²SCAN's split-off energies were typically 5% under the measured ones (in Carrier and Wei, arXiv:cond-mat/0403409), while its gaps are usually too narrow, and its spin splittings have had only one test against measurement (Sakano et al., arXiv:1205.3005)."}, "notes": ["The bands, and so the gap, were made self-consistent with spin–orbit coupling, with no atom moved.", "The crystal has an inversion, which with time reversal keeps every level twofold, so no band's spins are split.", "Coordinates of k are in the reciprocal axes of the conventional cell.", "The remaining notes are on the crystal's structure and ground state.", "The gap in r²SCAN+rVV10 is typically 20 to 30% too narrow, by our tests."], "values": {"r²SCAN_gap_without_the_coupling_eV": 1.45, "r²SCAN_gap_with_the_coupling_eV": 1.44, "valence_top_at": "near k = (0.33, 0.08, −0.75)", "conduction_bottom_at": "zone-boundary point k = (0.5, 0, 0)", "valence_spin_splitting_meV": 0, "valence_spin_splitting_coefficient_α_eV_Å": 0, "conduction_spin_splitting_meV": 0, "conduction_spin_splitting_coefficient_α_eV_Å": 0}, "structure": {"cell": {"a": 7.917, "b": 7.022, "c": 11.69, "beta": 129.23}, "sites": [["Sr", "4e", 0.2258, 0.2137, 0.1373], ["B", "4e", 0.3125, 0.7265, 0.4998], ["Se", "4e", 0.1405, 0.5207, 0.3669], ["Se", "4e", 0.2595, 0.6726, 0.1298], ["Se", "4e", 0.4307, 0.1631, 0.4762]], "relaxed_in": "r²SCAN+rVV10", "starting_structure": "a calculated one from the Alexandria database"}, "ground_state": {"method": "r²SCAN+rVV10", "program": "dft", "energy_above_hull_meV_per_atom": 80, "magnetic_order": "none"}, "notes_on_the_results": {"notes": ["Without the coupling, neither edge is a threefold level that lies clear of the other bands, so no split-off energy is given."]}, "run_times": {"this_property": ["r²SCAN single point (20 atoms, 24 k-points): 16 s on 4 vCPUs (Intel Xeon).", "r²SCAN single point (20 atoms, 80 k-points): 13 s on 16 vCPUs (AMD EPYC).", "r²SCAN single point with band energies, 3 runs (20 atoms, 24 k-points): from 10 s (bands at 27 k-points) to 20 s (bands at 71 k-points) on 16 vCPUs (AMD EPYC), summing to 43 s.", "r²SCAN+SOC single point with band energies (20 atoms, 24 k-points, with a search for the band edges over many further k-points): 32 s on 16 vCPUs (AMD EPYC).", "Together these used 25 vCPU-minutes."]}}